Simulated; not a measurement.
{"material": "Ta3AlC2", "space_group": "P6_3/mmc (194)", "method": "Plane-wave PAW DFT in our DFT code, on a perfect, fully ordered crystal, which may really be disordered, or stable only at another pressure or temperature. The main method, r²SCAN, relaxed it at 0 K within its space group, and searched its primitive cell for a lower electronic or magnetic state. Its Fermi surface is in r²SCAN, PBEsol, LAK (the meta-GGA of Lebeda, Aschebrock and Kümmel), HSE06 and r²SCAN with spin–orbit coupling, all from that structure and any moments, with no further search. Spin–orbit coupling is left out unless it's named. The interpolated bands were cut into sheets at a row of energies, for a thermal mean at 295 K, and Chambers's formula was summed over the electrons' semiclassical orbits on them, without magnetic breakdown. Except in any section on phonons, the scattering isn't calculated. Every state is assumed to have either the same mean free path λ or the same relaxation time, whose size then cancels from the weak-field Hall coefficient. In r²SCAN and HSE06 the sheets are the program's coarser ones, since the run with the usual ones failed. The Hall tensors for assumed scattering in r²SCAN and HSE06, at 295 K, and any bands' parts of them, come instead from further runs, in which our own code summed the weak-field limit of Chambers's formula over the sheets' triangles, with no orbits. Those sheets were cut at the usual accuracy, though in HSE06 without the program's optional refinement.", "definitions": "The Hall tensor R is that of E = (R B) × J, and is negative for electrons. Its mean is a third of its trace. The Hall density is 1/|eR|, from that mean, and counts the carriers only for a single round pocket. ρλ is the resistivity times an equal path, and its mean is that of the mean conductivity. The Hall mobility is the size of the mean R over the mean resistivity, so in an anisotropic metal it mixes directions. It's left out where the anisotropy is extreme, or puts it above the mobility for every choice of axes. The ballistic conductance is per area of the named plane. x lies along a, y in the plane of a and b, and z at right angles to both.", "tests": "Our tests, as shares of a Hall tensor's largest component (or of 0.5e-10 m³/C, if that is more), for assumed scattering: in the main method, finer meshes and sheets moved about 4,000 metals' tensors at 0 K by a median 0.3%, about one in 100 by over 10%, and the worst by 56%. Our own sum over the triangles stands in for the orbits where the usual sheets failed, where ρλ differs over tenfold between directions, or where the tensors at 0 and 295 K lie very far apart. In PBEsol, VASP with BoltzTraP2 repeated 131 cells of up to 8 atoms within a median 2.5% for equal paths and 5% for equal times, though a tenth were over about 20% off, and the worst 73%. The finer settings moved the mean transverse magnetoresistance at 100 T nm by a median 0.3% of itself and up to 20%, where it's over 0.001%. HSE06's k-mesh is twice as coarse as the others', and neither it nor the phonons' meshes were tested.", "lab_check": "Our Hall coefficients missed their lab check, which was fixed beforehand for equal paths. In 15 nonmagnetic compounds at room temperature, two of them silicides and none an aluminide, the main method's differed from the measured ones by a median 59%, with one sign wrong, and 5 of 14 elements' signs were wrong too. For equal times the compounds' differed by 57%, with no sign wrong. With the phonons' own scattering they differed by 39%, with no sign wrong, in the 14 that gave a value. Most of the measurements are of films or were read off figures, and three doubtful ones were left out. Other studies of three of our worst misses, which we looked for only afterwards, differ from those used by up to tenfold and lie nearer to ours, so these figures may overstate our errors up to twofold.", "doubts": ["Some of these results are doubtful; see the notes after them."], "with_the_phonons'_scattering": "Its phonons weren't calculated, so its stability is unchecked too.", "Hall_coefficient_at_295_K_for_assumed_scattering_1e-10_m3_C": {"r²SCAN": {"equal_mean_free_paths": {"field along a": 7.36, "field along c": -59.1, "mean": -14.8}, "equal_relaxation_times": {"field along a": 0.835, "field along c": -65.2, "mean": -21.2}}, "PBEsol": {"equal_mean_free_paths": {"field along a": 5.88, "field along c": -61.2, "mean": -16.5}, "equal_relaxation_times": {"field along a": 0.766, "field along c": -67.3, "mean": -21.9}}, "LAK": {"equal_mean_free_paths": {"field along a": 9.22, "field along c": -52.2, "mean": -11.2}, "equal_relaxation_times": {"field along a": 3.29, "field along c": -59.2, "mean": -17.5}}, "HSE06": {"equal_mean_free_paths": {"field along a": 8.87, "field along c": -66.1, "mean": -16.1}, "equal_relaxation_times": {"field along a": 3.03, "field along c": -71.9, "mean": -21.9}}, "r²SCAN with spin–orbit coupling": {"equal_mean_free_paths": {"field along a": 16.1, "field along c": -117.0, "mean": -28.1}, "equal_relaxation_times": {"field along a": 27.4, "field along c": -126.0, "mean": -23.8}}}, "its_mean_for_equal_paths": {"sign": "All 5 methods with a value have it negative, though they share that assumption.", "range_across_methods_1e-10_m3_C": 16.9, "as_percent_of_their_mean_size": 97.0}, "from_that_mean": {"r²SCAN": {"sign": "as of electrons", "Hall_density_1e22_per_cm3": 0.422, "Hall_density_per_atom": 0.0557, "Hall_mobility_for_each_nm_of_path_cm2_V_s": 1.88}, "PBEsol": {"sign": "as of electrons", "Hall_density_1e22_per_cm3": 0.379, "Hall_density_per_atom": 0.05, "Hall_mobility_for_each_nm_of_path_cm2_V_s": 2.28}, "LAK": {"sign": "as of electrons", "Hall_density_1e22_per_cm3": 0.555, "Hall_density_per_atom": 0.0733, "Hall_mobility_for_each_nm_of_path_cm2_V_s": 1.28}, "HSE06": {"sign": "as of electrons", "Hall_density_1e22_per_cm3": 0.387, "Hall_density_per_atom": 0.0511, "Hall_mobility_for_each_nm_of_path_cm2_V_s": 1.85}, "r²SCAN with spin–orbit coupling": {"sign": "as of electrons", "Hall_density_1e22_per_cm3": 0.222, "Hall_density_per_atom": 0.0293, "Hall_mobility_for_each_nm_of_path_cm2_V_s": 2.4}}, "by_band_in_r²SCAN_for_equal_paths": {"about": "The bands near the Fermi level, upwards in energy, but for those with next to no part. Two that a screw axis sticks together on a face of the zone count as one.", "bands": [{"percent_of_the_conductivity": 47.2, "part_of_the_mean_Hall_coefficient_1e-10_m3_C": 73.2}, {"percent_of_the_conductivity": 52.8, "part_of_the_mean_Hall_coefficient_1e-10_m3_C": -88.0}]}, "magnetoresistance": {"about": "The rise of the resistivity in a field, in % and to no finer than 0.001, for equal paths. It depends only on the field times the path. A mean is over fields and currents along x, y and z. These values have no lab check.", "transverse_mean": {"r²SCAN": {"100 T nm": 7.4, "1000 T nm": 250.0}, "PBEsol": {"100 T nm": 6.5, "1000 T nm": 230.0}, "LAK": {"100 T nm": 8.8, "1000 T nm": 290.0}, "HSE06": {"100 T nm": 8.6, "1000 T nm": 290.0}, "r²SCAN with spin–orbit coupling": {"100 T nm": 5.8, "1000 T nm": 280.0}}, "longitudinal_mean": {"r²SCAN": {"100 T nm": 2.0, "1000 T nm": 18.0}, "PBEsol": {"100 T nm": 1.9, "1000 T nm": 17.0}, "LAK": {"100 T nm": 2.3, "1000 T nm": 20.0}, "HSE06": {"100 T nm": 2.3, "1000 T nm": 20.0}, "r²SCAN with spin–orbit coupling": {"100 T nm": 0.9, "1000 T nm": 9.3}}, "in_r²SCAN_at_100_T_nm": {"field along x": {"current along x": 2.2, "current along y": 6.0, "current along z": 7.0}, "field along y": {"current along x": 6.0, "current along y": 2.3, "current along z": 7.1}, "field along z": {"current along x": 9.2, "current along y": 9.2, "current along z": 1.4}}}, "Fermi_surface": {"r²SCAN": {"rho_lambda_1e-16_ohm_m2": {"along a": 72.5, "along c": 94.2, "mean": 78.6}, "mean_speed_1e5_m_s": 4.9, "ballistic_conductance_1e15_S_m2": {"(0001)": 0.0823, "(10-10)": 0.0992, "(11-20)": 0.1, "(10-11)": 0.099}}, "PBEsol": {"rho_lambda_1e-16_ohm_m2": {"along a": 67.0, "along c": 86.6, "mean": 72.5}, "mean_speed_1e5_m_s": 4.77, "ballistic_conductance_1e15_S_m2": {"(0001)": 0.0896, "(10-10)": 0.108, "(11-20)": 0.108, "(10-11)": 0.108}}, "LAK": {"rho_lambda_1e-16_ohm_m2": {"along a": 80.2, "along c": 108.0, "mean": 87.8}, "mean_speed_1e5_m_s": 5.02, "ballistic_conductance_1e15_S_m2": {"(0001)": 0.072, "(10-10)": 0.0892, "(11-20)": 0.0903, "(10-11)": 0.089}}, "HSE06": {"rho_lambda_1e-16_ohm_m2": {"along a": 80.4, "along c": 105.0, "mean": 87.3}, "mean_speed_1e5_m_s": 5.67, "ballistic_conductance_1e15_S_m2": {"(0001)": 0.073, "(10-10)": 0.0891, "(11-20)": 0.0899, "(10-11)": 0.0889}}, "r²SCAN with spin–orbit coupling": {"rho_lambda_1e-16_ohm_m2": {"along a": 111.0, "along c": 131.0, "mean": 117.0}, "mean_speed_1e5_m_s": 3.94, "ballistic_conductance_1e15_S_m2": {"(0001)": 0.0585, "(10-10)": 0.0659, "(11-20)": 0.066, "(10-11)": 0.0658}}}, "at_0_K": {"Hall_coefficient_1e-10_m3_C": {"r²SCAN": {"equal_mean_free_paths": {"field along a": 6.42, "field along c": -62.8, "mean": -16.7}, "equal_relaxation_times": {"field along a": -2.14, "field along c": -66.1, "mean": -23.5}}, "PBEsol": {"equal_mean_free_paths": {"field along a": 3.82, "field along c": -65.3, "mean": -19.2}, "equal_relaxation_times": {"field along a": -1.3, "field along c": -69.5, "mean": -24.0}}, "LAK": {"equal_mean_free_paths": {"field along a": 9.46, "field along c": -54.3, "mean": -11.8}, "equal_relaxation_times": {"field along a": -1.24, "field along c": -56.4, "mean": -19.6}}, "HSE06": {"equal_mean_free_paths": {"field along a": 7.86, "field along c": -69.3, "mean": -17.9}, "equal_relaxation_times": {"field along a": 0.596, "field along c": -70.5, "mean": -23.1}}, "r²SCAN with spin–orbit coupling": {"equal_mean_free_paths": {"field along a": -4.62, "field along c": -158.0, "mean": -55.8}, "equal_relaxation_times": {"field along a": 31.7, "field along c": -169.0, "mean": -35.1}}}, "largest_change_of_a_component_with_finer_meshes_and_sheets_in_r²SCAN": {"equal_mean_free_paths": {"1e-10_m3_C": 0.28, "percent_of_the_largest_component": 0.4}, "equal_relaxation_times": {"1e-10_m3_C": 0.3, "percent_of_the_largest_component": 0.4}}}, "copper_calculated_likewise": {"Hall_coefficient_at_295_K_1e-10_m3_C": {"with_the_phonons'_scattering": {"r²SCAN": -0.399, "PBEsol": -0.389, "RPBE": -0.477}, "equal_mean_free_paths": {"r²SCAN": -0.357, "PBEsol": -0.358, "LAK": -0.35, "HSE06": -0.375}, "equal_relaxation_times": {"r²SCAN": -0.452, "PBEsol": -0.453, "LAK": -0.444, "HSE06": -0.472}}, "transverse_magnetoresistance_at_100_T_nm_percent": {"r²SCAN": 0.027, "PBEsol": 0.027, "LAK": 0.027, "HSE06": 0.028}}, "structure_in_r²SCAN": {"conventional_cell": {"lengths_A": [3.0876, 3.0876, 19.1877], "angles_deg": [90.0, 90.0, 120.0]}, "primitive_vectors_A": [[3.0876, 0.0, 0.0], [-1.5438, 2.6739, 0.0], [0.0, 0.0, 19.1877]], "fractional_sites": [["Ta", 0.3333, 0.6667, 0.1342], ["Ta", 0.6667, 0.3333, 0.6342], ["Ta", 0.3333, 0.6667, 0.3658], ["Ta", 0.6667, 0.3333, 0.8658], ["Ta", 0.0, 0.0, 0.5], ["Ta", 0.0, 0.0, 0.0], ["Al", 0.0, 0.0, 0.25], ["Al", 0.0, 0.0, 0.75], ["C", 0.6667, 0.3333, 0.4318], ["C", 0.6667, 0.3333, 0.0682], ["C", 0.3333, 0.6667, 0.5682], ["C", 0.3333, 0.6667, 0.9318]]}, "notes_on_the_results": {"doubts": ["In HSE06 the program found a gap on its coarse mesh, and warned that it may be false.", "In r²SCAN its bands' parts of the mean Hall coefficient for equal paths nearly cancel, so unequal scattering could change even its sign."]}, "run_times": ["r²SCAN relaxation of the crystal, with a search for lower electronic states, in our DFT code (12 atoms): 68 s on 32 vCPUs (AMD EPYC).", "r²SCAN Fermi sheets at 295 K, with their orbits in a magnetic field, in our DFT code, in which at least one calculation stopped for want of memory: 50 s on 16 vCPUs (AMD EPYC).", "r²SCAN Fermi sheets at 295 K, with their orbits in a magnetic field, in our DFT code (12 atoms): 79 s on 16 vCPUs (Intel Xeon).", "r²SCAN Fermi sheets at 0 K, with their orbits in a magnetic field, in our DFT code, 2 runs (12 atoms): 32 to 85 s each on 16 vCPUs (Intel Xeon).", "PBEsol Fermi sheets at 295 K, with their orbits in a magnetic field, in our DFT code (12 atoms): 186 s on 16 vCPUs (Intel Xeon).", "PBEsol Fermi sheets at 0 K, with their orbits in a magnetic field, in our DFT code (12 atoms): 15 s on 16 vCPUs (AMD EPYC).", "LAK Fermi sheets at 295 K, with their orbits in a magnetic field, in our DFT code (12 atoms): 170 s on 16 vCPUs (AMD EPYC).", "LAK Fermi sheets at 0 K, with their orbits in a magnetic field, in our DFT code (12 atoms): 33 s on 16 vCPUs (AMD EPYC).", "HSE06 Fermi sheets at 295 K, with their orbits in a magnetic field, in our DFT code, in which at least one calculation stopped for want of memory: 82 s on 16 vCPUs (AMD EPYC).", "HSE06 Fermi sheets at 295 K, with their orbits in a magnetic field, in our DFT code (12 atoms): 54 s on 16 vCPUs (AMD EPYC).", "HSE06 Fermi sheets at 0 K, with their orbits in a magnetic field, in our DFT code (12 atoms): 44 s on 16 vCPUs (AMD EPYC).", "r²SCAN with spin–orbit coupling Fermi sheets at 295 K, with their orbits in a magnetic field, in our DFT code (12 atoms): 156 s on 16 vCPUs (AMD EPYC).", "r²SCAN with spin–orbit coupling Fermi sheets at 0 K, with their orbits in a magnetic field, in our DFT code (12 atoms): 130 s on 16 vCPUs (Intel Xeon).", "r²SCAN Fermi sheets at 295 K, for the sum over their triangles, in our DFT code (12 atoms): 263 s on 16 vCPUs (Intel Xeon).", "HSE06 Fermi sheets at 295 K, for the sum over their triangles, in our DFT code (12 atoms): 79 s on 16 vCPUs (Intel Xeon)."]}